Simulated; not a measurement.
{"formula": "YPd4", "space_group": "Imma", "property": "optical response and colour of a metal", "method": {"name": "r²SCAN", "program": "dft", "known_error": "In our tests on 21 metals, its reflectance near 633 nm missed the measured one by 4 percentage points in the median, but by 19 to 28 in copper, TiN and AuAl₂, and in an earlier test by 38 in VN."}, "notes": ["The spectrum is that of independent particles, without local fields or spin–orbit coupling. The free electrons' damping isn't calculated, but taken as 0.1 eV. The transitions between bands are smeared by 0.1 eV, and their lifetimes, which would smooth peaks and dips, are left out.", "A reflectance is a flat surface's at normal incidence, and the colour is that of its mirror reflection in daylight. They and ε are means over polarisations. The film is free-standing and has that mean ε, and the sunlight is AM1.5G. The sphere is far smaller than the wavelength, and a value for a range is a mean over photon energy.", "The lowest plasmon is taken as the first energy at which ε₁ rises through zero with an ε₂ under 2, or under 5 if that zero is sharp. The strongest peak of energy loss can lie far higher. Over 8 eV ε₁ often grazes zero, so the plasmon can be many eV wide, and another zero could have counted. Its energy hasn't been tested against measurement."], "structure": {"cell": {"a": 4.341, "b": 5.681, "c": 13.773}, "sites": [["Y", "4e", 0, 0.25, 0.3936], ["Pd", "4a", 0, 0, 0], ["Pd", "4e", 0, 0.25, 0.6083], ["Pd", "8h", 0, 0.0119, 0.8045]], "relaxed_in": "r²SCAN", "starting_structure": "a calculated one from the Alexandria database"}, "values": {"unscreened_plasma_energy_of_free_electrons_eV": 4.07, "least_unscreened_plasma_energy_over_polarisations_eV": 3.29, "polarisation_of_plasmon_and_onset": "along b", "lowest_plasmon_eV": 9.53, "interband_onset_eV": null, "reflectance_percent": {"450 nm": 52, "550 nm": 53, "633 nm": 54, "650 nm": 55}, "permittivity_at_633_nm": {"ε1": 0.21, "ε2": 21}, "interband_ε2": {"0.5 eV": 32, "0.75 eV": 32, "1 eV": 32, "1.25 eV": 24, "1.5 eV": 25, "2 eV": 21, "3 eV": 14, "5 eV": 7.5}, "colour_CIELAB": {"L*": 78, "a*": 1, "b*": 1, "C*": 1}, "sunlight_absorbed_by_an_opaque_piece_percent": 43, "daylight_through_a_10_nm_film_percent": 23, "width_of_hyperbolic_range_eV": 0.0, "absorption_of_a_small_sphere_in_water_um2_per_um3": {"400 to 700 nm": 15, "700 to 1350 nm": 5.4}, "mean_interband_ε2_from_800_to_2500_nm": 29}, "ground_state": {"method": "r²SCAN", "program": "dft", "energy_above_hull_meV_per_atom": 36, "magnetic_order": "none"}, "notes_on_the_results": {"notes": ["The free electrons' plasma energy is 4.07 eV (3.3 along a, 4.9 along b and 3.8 along c). The plasmon is given for light polarised along b, where the crystal conducts best. That polarisation's ε₁ first rises through zero at 1.26 eV, but with an ε₂ of 18 that is too damped to count as a plasmon. The lowest zero that is sharp, or has little loss, is the plasmon at 9.53 eV.", "For light polarised along b, the ε₂ of the transitions between bands is already over 1 at 0.3 eV, the lowest energy that is looked at, so no onset is given. A clear window, in which it stays under 1 just above the plasmon, is looked for only where the plasmon lies under 5 eV.", "At 633 nm, by axis, ε is −3.7 + 20i along a, 4.2 + 16i along b and 0.05 + 27i along c. Depending on the polarisation, it reflects 58% along a, 46% along b and 58% along c, a contrast of 12 points.", "The absorption of a small sphere of it in water has no strong, clear peak between 0.5 and 5 eV, but rises to 71 μm² per μm³ by 5 eV. The sphere's plasmon needs ε₁ near −3.5 and a small ε₂.", "From 1.67 eV to 3.04 eV, ε₁ is negative for one polarisation and positive for another, and that is the widest of several such stretches. But to count as hyperbolic it has to be larger in size than ε₂ in both, and no such range is 0.05 eV wide. Within that stretch it comes nearest at 2.48 eV, where ε is −0.27 + 18i along a, 5.0 + 16i along b and −6.0 + 17i along c."]}, "run_times": {"this_property": ["r²SCAN single point with independent-particle optics (10 atoms, 432 k-points, 185 bands, k·p interpolation between the k-points): 6.2 min on 4 vCPUs (Intel Xeon)."]}}